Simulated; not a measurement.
{"material": "amorphous SiO₂/largely crystalline HfO₂ with an oxide layer of 75% Sc and 25% Ta", "family": "dipole layers between amorphous silica and largely crystalline hafnia", "design": {"dopant": "Ta", "codopant": "Sc", "share": 75}, "added_cations_1e14_per_cm2": {"Sc": 5.44, "Ta": 1.81}, "method": "Learned potentials made this structure. NEP89 quenched the two films, and PET-MAD relaxed them, and then, with every mass set to 25 u, melted the middle of the stack at 5000 K, held it at 3200 K for 4.5 ps, cooled it to 1400 K in 9 ps and then to 100 K, and relaxed it. r²SCAN at 500 eV (PAW, Γ point, dipole correction) then relaxed it for up to 12 steps, towards 0.12 eV/Å. Atoms tagged 0 stayed where the potentials put them, and those tagged 2 moved as one body. The undoped stacks' and crystalline oxides' values were calculated beforehand in the DFT code, with the same PAW files. A threshold shift is the vacuum step of a blank, which is the same stack with a layer of HfO₂, less this stack's.", "check_against_measurements": "This method missed its check: for six elements, differences between mean shifts were 0.32 V off, where 0.25 was allowed and predicting no change gives 0.44. That supports a large change's direction, and not its size. The other quantities are unchecked. Measured with Sc alone, in other stacks: −0.05 V for a whole film of its oxide, with fixed charge taken out (Adachi et al., ECS Transactions 11(4), 157, 2007).", "limits": "There is no silicon channel, gate metal or fixed charge, and the layer was put at the interface by hand. The potentials have no explicit long-range electrostatics. PET-MAD's energies favour large dipoles more than r²SCAN's do, so it probably exaggerates differences between layers. The slab's free faces can set its gap. The melt's height is fixed by an assumed volume for each oxide, which the added thickness mostly repeats.", "note": "This is one small glass. Its step scatters from glass to glass by 0.6 to 1.2 V, depending on the layer, so only the mean of many is a prediction. A state's shares are as the DFT code divides it among the atoms, and another division would give other shares.", "zero_of_the_shifts": "The blank only adds HfO₂ to HfO₂, which should shift nothing, yet its vacuum step lies 0.26 ± 0.05 V from that of the stack with no layer, for an unknown cause. So the zero of these shifts is unsure by about that much, and those from the blank were mostly more negative than the measured ones. This layer's mean shift is negative from the blank and positive from the stack with no layer, so the calculation doesn't show which way it moves a threshold.", "threshold_shift_of_all_cells_V": {"mean": -0.131, "standard_error": 0.081, "cells": 126, "mean_from_the_stack_with_no_layer": 0.129}, "r2SCAN": {"vacuum_step_hafnia_less_silica_eV": -0.629, "slab_gap_eV": 4.03, "highest_filled_state_shares": {"O": 0.96, "Si": 0.0, "Hf": 0.04, "Sc": 0.0, "Ta": 0.0}, "lowest_empty_state_shares": {"O": 0.33, "Si": 0.01, "Hf": 0.1, "Sc": 0.18, "Ta": 0.38}, "threshold_shift_V": 0.082, "largest_force_left_eV_per_angstrom": 0.099, "dopants": {"Sc": {"effective_coordination_number": 4.94, "oxygen_bond_angstrom": 2.091, "share_of_its_oxygens_on_Si": 0.37, "share_of_its_oxygens_on_Hf": 0.63}, "Ta": {"effective_coordination_number": 4.26, "oxygen_bond_angstrom": 1.888, "share_of_its_oxygens_on_Si": 0.22, "share_of_its_oxygens_on_Hf": 0.67}}, "Si_O_Si_bridges": 43, "oxygens_on_one_Si": 10, "O_O_bonds": 0}, "structure_from_the_learned_potentials": {"cell_angstrom": [10.5, 10.5, 29.0], "elements": "O O Si Si O O O O O Si O O O Si Si Si O O Si O Si O O Si O Si O Si O O O O O O O Si Si O Si O Si Si Si O O O Si Si O Si O O O O Si O O Si O O O O O O Si O O O O O Si O Hf O O O O Hf Hf Hf O O O O O Hf O Hf O Hf O O O O Hf Hf O O Hf O O O Hf Hf Hf O O O O Hf O O Hf O O Hf Hf O O O O O O O O Hf O Hf O O O O Hf O O O Hf Hf O Hf O O Hf O Sc O O O O Ta O O Sc Ta Sc O O O O Sc O O Sc O O Sc", "tags": "0101110001010011111010110011101101100000001000010100000110111011010100112212122211112121211122221212111212221122211211221221111211121221222112121111111111111111111111", "positions_angstrom": [[4.548, 9.423, 6.228], [9.813, 3.426, 9.346], [1.286, 8.733, 8.837], [0.685, 2.595, 9.655], [2.088, 10.488, 12.572], [3.318, 0.475, 10.2], [8.358, 1.677, 8.398], [8.595, 7.397, 7.692], [8.01, 4.345, 7.503], [4.409, 6.308, 10.205], [7.079, 8.586, 5.738], [0.884, 1.542, 10.874], [4.397, 6.359, 8.615], [4.321, 5.8, 7.118], [5.61, 8.013, 12.212], [0.687, 7.079, 14.806], [8.903, 8.747, 10.039], [7.998, 5.057, 12.042], [9.223, 5.933, 11.439], [0.946, 1.65, 8.38], [9.353, 7.461, 9.104], [2.76, 8.645, 8.15], [5.881, 1.21, 9.587], [5.225, 2.338, 12.459], [8.089, 6.135, 5.512], [7.242, 4.876, 6.159], [6.996, 8.802, 11.972], [4.324, 1.651, 9.726], [2.193, 6.826, 14.358], [6.336, 0.711, 5.256], [4.837, 7.753, 10.811], [2.9, 5.976, 10.754], [6.229, 2.314, 7.296], [5.888, 6.512, 12.892], [6.265, 1.123, 12.408], [0.662, 1.818, 6.77], [0.393, 9.435, 6.162], [3.767, 2.085, 8.23], [6.037, 2.273, 5.698], [2.039, 2.406, 6.194], [8.977, 3.139, 7.967], [6.831, 1.205, 8.296], [1.922, 0.261, 10.993], [0.237, 0.528, 5.863], [6.647, 10.227, 7.675], [4.456, 2.57, 5.557], [3.451, 2.866, 6.813], [8.625, 8.808, 11.667], [1.895, 8.942, 5.721], [1.775, 4.87, 11.086], [9.952, 2.892, 6.684], [6.951, 3.549, 5.186], [3.434, 4.455, 7.095], [9.718, 8.455, 5.569], [8.378, 7.651, 6.104], [4.38, 2.605, 11.053], [1.747, 3.81, 9.871], [3.227, 8.516, 6.576], [9.134, 10.093, 12.5], [0.233, 5.304, 11.543], [9.238, 7.376, 12.187], [3.613, 6.975, 6.248], [5.88, 3.8, 12.807], [5.588, 5.272, 10.662], [6.135, 9.835, 6.178], [8.86, 6.138, 9.885], [0.512, 7.299, 9.014], [1.544, 4.88, 17.775], [0.296, 9.447, 7.776], [5.799, 5.492, 6.552], [6.365, 5.134, 12.091], [1.288, 9.457, 10.266], [1.477, 0.119, 22.284], [5.312, 8.873, 21.805], [6.516, 7.281, 20.2], [0.108, 0.123, 23.757], [9.323, 8.394, 19.274], [9.314, 1.869, 23.384], [1.476, 7.119, 22.283], [9.314, 8.867, 23.387], [5.469, 4.242, 15.663], [6.53, 3.585, 20.179], [3.612, 1.732, 16.586], [4.603, 8.749, 13.254], [5.357, 7.122, 23.763], [9.23, 8.843, 16.138], [8.168, 0.119, 23.812], [0.74, 5.303, 19.62], [2.588, 1.869, 22.0], [0.679, 8.971, 19.409], [1.528, 3.56, 20.201], [3.6, 9.129, 15.796], [0.109, 7.122, 23.757], [8.168, 3.62, 23.811], [4.061, 8.868, 23.388], [6.725, 7.119, 22.289], [3.884, 6.65, 19.671], [0.061, 5.375, 21.8], [1.969, 3.179, 16.866], [7.836, 1.869, 22.0], [8.12, 4.206, 16.325], [0.288, 7.101, 16.401], [5.092, 5.082, 19.744], [1.476, 3.619, 22.283], [9.802, 5.295, 16.764], [8.168, 7.118, 23.814], [5.357, 0.121, 23.761], [7.837, 5.37, 22.0], [4.263, 2.009, 13.76], [2.599, 1.811, 19.795], [7.839, 8.868, 22.001], [5.357, 3.621, 23.763], [4.06, 5.368, 23.389], [5.596, 7.08, 15.804], [1.612, 1.586, 18.055], [4.061, 1.868, 23.39], [2.321, 10.337, 16.973], [1.268, 7.158, 20.12], [0.062, 8.873, 21.8], [5.31, 5.374, 21.806], [9.558, 5.224, 18.701], [0.108, 3.62, 23.755], [2.916, 3.62, 23.811], [0.449, 9.622, 17.403], [4.104, 3.29, 19.28], [5.83, 1.835, 19.414], [2.42, 3.771, 15.034], [6.726, 0.118, 22.289], [2.677, 9.015, 18.581], [6.487, 1.939, 17.498], [8.272, 6.73, 16.406], [2.916, 0.119, 23.812], [4.275, 8.556, 19.725], [0.061, 1.874, 21.798], [2.59, 8.869, 21.997], [1.413, 0.176, 20.234], [9.313, 5.369, 23.385], [6.725, 3.62, 22.289], [5.31, 1.874, 21.805], [5.395, 2.202, 15.725], [4.173, 0.609, 19.558], [2.915, 7.119, 23.81], [7.437, 8.869, 19.353], [2.589, 5.369, 21.998], [6.096, 9.109, 16.282], [6.139, 5.464, 18.121], [5.565, 0.188, 15.123], [7.8, 9.489, 17.42], [0.048, 3.318, 16.171], [6.634, 5.54, 16.392], [1.798, 0.378, 15.117], [6.871, 0.17, 20.116], [7.392, 0.244, 13.84], [0.987, 3.921, 13.914], [3.966, 7.496, 14.737], [7.602, 8.972, 14.91], [0.163, 2.339, 13.597], [7.308, 2.056, 14.827], [9.354, 0.372, 15.331], [3.606, 0.074, 14.096], [2.176, 4.134, 12.468], [10.474, 5.556, 14.454], [0.254, 0.202, 13.804], [0.047, 8.515, 14.4], [5.538, 8.847, 18.294], [8.618, 2.16, 16.176]]}, "structure_after_r2SCAN": {"cell_angstrom": [10.5, 10.5, 29.0], "elements": "O O Si Si O O O O O Si O O O Si Si Si O O Si O Si O O Si O Si O Si O O O O O O O Si Si O Si O Si Si Si O O O Si Si O Si O O O O Si O O Si O O O O O O Si O O O O O Si O Hf O O O O Hf Hf Hf O O O O O Hf O Hf O Hf O O O O Hf Hf O O Hf O O O Hf Hf Hf O O O O Hf O O Hf O O Hf Hf O O O O O O O O Hf O Hf O O O O Hf O O O Hf Hf O Hf O O Hf O Sc O O O O Ta O O Sc Ta Sc O O O O Sc O O Sc O O Sc", "tags": "0101110001010011111010110011101101100000001000010100000110111011010100112212122211112121211122221212111212221122211211221221111211121221222112121111111111111111111111", "positions_angstrom": [[4.548, 9.423, 6.228], [9.82, 3.416, 9.346], [1.286, 8.733, 8.837], [0.686, 2.578, 9.667], [2.14, 10.466, 12.572], [3.316, 0.463, 10.178], [8.358, 1.677, 8.398], [8.595, 7.397, 7.692], [8.01, 4.345, 7.503], [4.421, 6.288, 10.207], [7.079, 8.586, 5.738], [0.887, 1.517, 10.877], [4.397, 6.359, 8.615], [4.321, 5.8, 7.118], [5.642, 7.974, 12.22], [0.767, 7.016, 14.857], [8.912, 8.724, 10.051], [8.017, 5.013, 12.016], [9.245, 5.894, 11.428], [0.946, 1.65, 8.38], [9.356, 7.447, 9.108], [2.76, 8.645, 8.15], [5.882, 1.212, 9.582], [5.26, 2.295, 12.465], [8.089, 6.135, 5.512], [7.242, 4.876, 6.159], [7.028, 8.764, 11.986], [4.323, 1.642, 9.727], [2.28, 6.777, 14.42], [6.336, 0.711, 5.256], [4.858, 7.726, 10.822], [2.914, 5.952, 10.755], [6.229, 2.314, 7.296], [5.926, 6.47, 12.883], [6.309, 1.088, 12.411], [0.662, 1.818, 6.77], [0.393, 9.435, 6.162], [3.767, 2.085, 8.23], [6.037, 2.273, 5.698], [2.039, 2.406, 6.194], [8.977, 3.139, 7.967], [6.831, 1.205, 8.296], [1.937, 0.245, 11.0], [0.237, 0.528, 5.863], [6.647, 10.227, 7.675], [4.456, 2.57, 5.557], [3.451, 2.866, 6.813], [8.657, 8.768, 11.684], [1.895, 8.942, 5.721], [1.797, 4.839, 11.107], [9.952, 2.892, 6.684], [6.951, 3.549, 5.186], [3.434, 4.455, 7.095], [9.718, 8.455, 5.569], [8.378, 7.651, 6.104], [4.391, 2.57, 11.071], [1.766, 3.775, 9.892], [3.227, 8.516, 6.576], [9.185, 10.038, 12.524], [0.251, 5.266, 11.534], [9.263, 7.329, 12.185], [3.613, 6.975, 6.248], [5.91, 3.761, 12.798], [5.596, 5.242, 10.652], [6.135, 9.835, 6.178], [8.871, 6.114, 9.875], [0.512, 7.299, 9.014], [1.6, 4.816, 17.801], [0.296, 9.447, 7.776], [5.799, 5.492, 6.552], [6.386, 5.093, 12.076], [1.293, 9.444, 10.27], [1.585, 0.001, 22.312], [5.419, 8.755, 21.832], [6.642, 7.141, 20.224], [0.216, 0.004, 23.784], [9.428, 8.304, 19.254], [9.422, 1.75, 23.412], [1.584, 7.001, 22.31], [9.422, 8.749, 23.414], [5.577, 4.172, 15.663], [6.642, 3.469, 20.205], [3.704, 1.624, 16.574], [4.652, 8.695, 13.283], [5.465, 7.004, 23.79], [9.321, 8.787, 16.208], [8.276, 0.0, 23.84], [0.813, 5.195, 19.67], [2.696, 1.751, 22.028], [0.79, 8.863, 19.427], [1.628, 3.451, 20.225], [3.767, 9.064, 15.845], [0.217, 7.003, 23.785], [8.276, 3.501, 23.839], [4.169, 8.749, 23.416], [6.833, 7.001, 22.317], [4.001, 6.544, 19.724], [0.169, 5.256, 21.827], [2.043, 3.106, 16.913], [7.944, 1.751, 22.028], [8.229, 4.141, 16.34], [0.384, 7.04, 16.454], [5.231, 4.991, 19.768], [1.584, 3.501, 22.311], [9.899, 5.228, 16.818], [8.276, 7.0, 23.841], [5.465, 0.002, 23.789], [7.945, 5.252, 22.027], [4.32, 1.956, 13.775], [2.696, 1.71, 19.827], [7.947, 8.75, 22.028], [5.465, 3.502, 23.791], [4.168, 5.25, 23.417], [5.719, 7.024, 15.816], [1.736, 1.498, 18.08], [4.169, 1.749, 23.417], [2.441, 10.248, 17.004], [1.362, 7.043, 20.144], [0.17, 8.755, 21.828], [5.418, 5.255, 21.833], [9.636, 5.149, 18.748], [0.216, 3.502, 23.783], [3.024, 3.502, 23.839], [0.555, 9.561, 17.439], [4.224, 3.192, 19.302], [5.924, 1.732, 19.44], [2.514, 3.7, 15.086], [6.834, -0.0, 22.317], [2.777, 8.89, 18.598], [6.577, 1.843, 17.51], [8.378, 6.665, 16.448], [3.024, 0.0, 23.839], [4.369, 8.449, 19.752], [0.169, 1.756, 21.826], [2.698, 8.751, 22.024], [1.527, 0.062, 20.257], [9.421, 5.25, 23.413], [6.833, 3.501, 22.317], [5.418, 1.756, 21.833], [5.485, 2.14, 15.744], [4.27, 0.501, 19.562], [3.023, 7.0, 23.838], [7.534, 8.754, 19.38], [2.696, 5.251, 22.026], [6.178, 9.064, 16.305], [6.229, 5.378, 18.117], [5.658, 0.142, 15.105], [7.883, 9.439, 17.462], [0.137, 3.226, 16.227], [6.74, 5.471, 16.394], [1.899, 0.222, 15.139], [6.974, 0.063, 20.137], [7.452, 0.198, 13.849], [1.076, 3.856, 13.968], [4.068, 7.423, 14.786], [7.693, 8.94, 14.952], [0.261, 2.271, 13.649], [7.406, 1.993, 14.847], [9.461, 0.312, 15.38], [3.694, 0.013, 14.112], [2.22, 4.123, 12.491], [10.563, 5.49, 14.503], [0.333, 0.116, 13.853], [0.111, 8.439, 14.433], [5.643, 8.718, 18.33], [8.706, 2.082, 16.209]]}, "run_times": ["melt and quench of 2 cells with the learned potential PET-MAD, 64 runs (166 atoms): 2,144 to 5,477 s each on 4 vCPUs (AMD EPYC, Intel Xeon).", "r²SCAN relaxation, 127 runs (166 atoms): 121 to 1,001 s each on 16 vCPUs (AMD EPYC, Intel Xeon).", "HSE06 single point, 4 runs (166 atoms): 422 to 528 s each on 16 vCPUs (AMD EPYC)."]}